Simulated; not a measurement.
{"formula": "CuCdNp2O8", "space_group": "Cmmm", "property": "relaxed structure and formation energy", "method": {"name": "r²SCAN", "program": "dft", "known_error": "On compounds of Pa to Cm in our tests, with or without rVV10, it missed over 50 measured formation enthalpies by 0.07 to 0.08 eV per atom and 147 volumes by 2.2% on average."}, "notes": ["A learned potential took the relaxation's first steps, and DFT finished it. No distortion of lower symmetry was looked for, except any that an order of spins or orbitals brings, so the crystal may be unstable against one.", "The values with spin–orbit coupling rest on a further run, with no atom moved and the spins started along c. All the others leave it out. With Pa to Cm we haven't tested the coupling's effect on the formation energy against measurement, and it can differ much between functionals and between programs.", "The hull is built from a list of measured and predicted phases of these elements, in the same method. Most of those were relaxed by a learned potential and then loosely by DFT, which in a few left the potential's cell as it was.", "In our tests the cohesive energies of 22 transition metals missed by 0.4 eV per atom on average, and a compound carries its elements' errors in proportion.", "In our tests the cohesive energies of Th to Cm missed by up to 1 eV per atom.", "A label such as O1 counts that element's sites, in the structure's order.", "The formation energy is relative to fcc Cu, hcp Cd, α-Np and O₂ molecules.", "Our list of phases has no other structure of this formula, so none was compared.", "A partly filled 5f shell has several states in r²SCAN, and a calculation can end in one that is up to 0.1 eV per atom above the lowest, with another gap and another ranking of the magnetic orders.", "The moments on neptunium are the spins alone, without the orbital moment, which opposes the spin and is usually as large or larger. The real moments on neptunium, and their order, may be quite different, or they may vanish.", "Neptunium has no stable isotope, so this crystal is radioactive.", "Its gap is called direct or indirect in the zone of the magnetic cell, which is twice as large as the crystal's primitive cell and folds its bands. r²SCAN puts the filled 5f levels of neptunium too high and the empty ones too low, so the real gap may be much wider than r²SCAN's, as it was by 1.5 to 2 eV in our tests of three dioxides.", "r²SCAN can choose the wrong magnetic order, or give one to a crystal that really has none."], "caution": "Some of these results are doubtful; see the notes after them.", "structure": {"cell": {"a": 6.665, "b": 6.665, "c": 7.024}, "sites": [["Cu", "2a", 0, 0, 0], ["Cd", "2d", 0, 0, 0.5], ["Np", "4l", 0, 0.5, 0.2458], ["O", "4i", 0, 0.2955, 0], ["O", "4j", 0, 0.3167, 0.5], ["O", "8o", 0.2152, 0, 0.2376]], "relaxed_in": "r²SCAN", "before_relaxation": {"source": "a calculated one from the Alexandria database", "space_group": "Cmmm", "cell": {"a": 6.8, "b": 6.85, "c": 6.992}, "sites": [["Cu", "2a", 0, 0, 0], ["Cd", "2d", 0, 0, 0.5], ["Np", "4l", 0, 0.5, 0.2452], ["O", "4i", 0, 0.3082, 0], ["O", "4j", 0, 0.319, 0.5], ["O", "8o", 0.2175, 0, 0.239]]}}, "values": {"formation_energy_eV_per_atom": -2.318, "energy_above_hull_meV_per_atom": 44, "cohesive_energy_eV_per_atom": 5.35, "band_gap_eV": 0.68, "gap_is_direct": false, "least_direct_gap_eV": 0.74, "density_g_per_cm3": 8.28, "volume_Å3_per_atom": 13.0, "magnetic_order": "antiferromagnetic", "kind_of_order_is_decided_in_this_method": false, "net_moment_μB_per_formula_unit": 0.0, "formation_energy_with_spin_orbit_eV_per_atom": -2.356, "band_gap_with_spin_orbit_eV": 0.6, "dimensions_of_bonding": 3, "is_polar": false, "nearest_neighbours_Å": {"Np–O": 1.9, "Cu–O": 1.97, "Cd–O": 2.11}, "neighbours": {"Cu": "6 O (2 at 1.97 and 4 at 2.20 Å) [CuO₆ octahedron, uneven bonds, angles 81 to 99°]", "Cd": "6 O (2 at 2.11 and 4 at 2.34 Å) [CdO₆ octahedron, uneven bonds, angles 76 to 104°]", "Np": "6 O (2 at 1.90, 2 at 2.16 and 2 at 2.20 Å, the nearest two 177° apart) [NpO₆ octahedron, uneven bonds, angles 69 to 107°]", "O1": "1 Cu at 1.97 Å and 2 Np at 2.20 Å", "O2": "1 Cd at 2.11 Å and 2 Np at 2.16 Å", "O3": "1 Np at 1.90 Å, 1 Cu at 2.20 Å and 1 Cd at 2.34 Å"}, "shortest_distances_of_other_pairs_Å": {"Np–Np": 3.45, "Cu–Cd": 3.51, "Cu–Np": 3.75, "Cd–Np": 3.78}, "lowest_mixture_of_other_formulas": [{"formula": "CdNpO4", "space_group": "Cmmm", "share_of_atoms": 0.5, "formation_energy_eV_per_atom": -2.478, "structure_is_by_analogy": true}, {"formula": "CuNpO4", "space_group": "P2_1/c", "share_of_atoms": 0.5, "formation_energy_eV_per_atom": -2.244, "structure_is_from": "Alexandria"}], "energy_above_that_mixture_meV_per_atom": 44}, "notes_on_the_results": {"notes": ["Through its 6 O, Cu shares edges with 2 Cd, and corners with 8 Np. Through its 6 O, Cd shares edges with 2 Cu, and corners with 8 Np. Through its 6 O, Np shares edges with 2 Np, and corners with 4 Cu and 4 Cd.", "The magnetic order is undecided, since the lowest states are too close to rank with confidence."]}, "run_times": {"relaxation_and_ground_state": ["The learned potential PET-OMat, first guess at the structure, which DFT may not use (12 atoms): 10 s on 4 vCPUs (AMD EPYC).", "r²SCAN single point, 17 runs: from 24 s (12 atoms, 72 k-points, light settings) to 4.2 min (12 atoms, 256 k-points, spin-polarised) on 4 vCPUs (Intel Xeon), summing to 18 min.", "r²SCAN single point, 20 runs (spin-polarised): from 19 s (12 atoms, 72 k-points, light settings) to 4.0 min (48 atoms, 24 k-points, light settings) on 16 vCPUs (Intel Xeon), summing to 20 min.", "r²SCAN relaxation (12 atoms, 108 k-points, spin-polarised, 10 steps): 83 s on 16 vCPUs (Intel Xeon).", "r²SCAN single point with band energies, 3 runs (24 atoms, spin-polarised): from 41 s (36 k-points, bands at 11 k-points) to 1.9 min (128 k-points, bands at 99 k-points) on 16 vCPUs (Intel Xeon), summing to 3.5 min.", "r²SCAN+SOC single point with band energies (24 atoms, 36 k-points, bands at 11 k-points): 5.2 min on 16 vCPUs (Intel Xeon).", "Together these used 9.1 vCPU-hours."]}}